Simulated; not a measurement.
{"formula": "RbPtPb", "space_group": "C2/m", "property": "relaxed structure and formation energy", "method": {"name": "r²SCAN", "program": "dft", "known_error": "On alloys and other crystals with few anions or none in our tests, it missed measured formation enthalpies by 0.05 eV per atom and volumes by 1.5% on average. Its competing phases and elements may have used any of our builds. Put on one zero, their energies agreed within 0.13 meV per atom in nine of ten, but about one magnetic run in fifty ended in another state."}, "notes": ["A learned potential took the relaxation's first steps, and DFT finished it. No distortion of lower symmetry was looked for, except any that an order of spins or orbitals brings, so the crystal may be unstable against one.", "The values with spin–orbit coupling rest on a further run, with no atom moved. All the others leave it out. In our tests on four compounds of Pb, formation energies lay 0.12 eV per atom below measured enthalpies on average without the coupling, and 0.03 below with it.", "The hull is built from a list of measured and predicted phases of these elements, in the same method. Most of those were relaxed by a learned potential and then loosely by DFT, which in a few left the potential's cell as it was.", "In our tests the cohesive energies of 22 transition metals missed by 0.4 eV per atom on average, and a compound carries its elements' errors in proportion.", "Without spin–orbit coupling, which lowers free atoms of Tl, Pb, Bi and Po, the cohesive energy is too high.", "The states at the Fermi level are averaged over about 0.1 eV.", "The formation energy is relative to bcc Rb, fcc Pt and fcc Pb."], "structure": {"cell": {"a": 12.888, "b": 4.575, "c": 6.637, "beta": 98.51}, "sites": [["Rb", "4i", 0.129, 0, 0.3598], ["Pt", "4i", 0.2065, 0, 0.9102], ["Pb", "4i", 0.4069, 0, 0.1497]], "relaxed_in": "r²SCAN", "before_relaxation": {"source": "a calculated one from the Alexandria database", "space_group": "C2/m", "cell": {"a": 13.04, "b": 4.68, "c": 6.643, "beta": 100.12}, "sites": [["Rb", "4i", 0.1286, 0, 0.3576], ["Pt", "4i", 0.2043, 0, 0.9087], ["Pb", "4i", 0.4059, 0, 0.1509]]}}, "values": {"formation_energy_eV_per_atom": -0.322, "energy_above_hull_meV_per_atom": 26, "cohesive_energy_eV_per_atom": 3.4, "band_gap_eV": 0.0, "states_at_fermi_level_per_eV_per_atom": 0.28, "unenhanced_sommerfeld_coefficient_mJ_per_K2_per_mol_of_atoms": 0.67, "density_g_per_cm3": 8.37, "volume_Å3_per_atom": 32.25, "magnetic_order": "none", "formation_energy_with_spin_orbit_eV_per_atom": -0.302, "band_gap_with_spin_orbit_eV": 0.0, "states_at_fermi_level_with_spin_orbit_per_eV_per_atom": 0.32, "dimensions_of_bonding": 3, "is_polar": false, "nearest_neighbours_Å": {"Pt–Pb": 2.71, "Rb–Pt": 3.28}, "neighbours": {"Rb": "4 Pt (1 at 3.28, 1 at 3.64 and 2 at 3.75 Å), 7 Pb at 3.77 to 4.06 Å and 3 Rb (1 at 4.04 and 2 at 4.09 Å)", "Pt": "3 Pb (2 at 2.71 and 1 at 2.82 Å), 2 Pt at 2.74 Å and 4 Rb (1 at 3.28, 1 at 3.64 and 2 at 3.75 Å)", "Pb": "3 Pt (2 at 2.71 and 1 at 2.82 Å), 1 Pb at 3.33 Å and 7 Rb at 3.77 to 4.06 Å"}, "lowest_mixture_of_other_formulas": [{"formula": "RbPtPb2", "space_group": "Cmcm", "share_of_atoms": 0.444, "formation_energy_eV_per_atom": -0.357, "structure_is_from": "Alexandria"}, {"formula": "RbPt2", "space_group": "Cmce", "share_of_atoms": 0.333, "formation_energy_eV_per_atom": -0.28, "structure_is_by_analogy": true}, {"formula": "RbPb", "space_group": "I4_1/acd", "share_of_atoms": 0.222, "formation_energy_eV_per_atom": -0.366, "structure_is_from": "the Materials Project"}], "energy_above_that_mixture_meV_per_atom": 11}, "notes_on_the_results": {"notes": ["The crystal lies 26 meV per atom above another structure of this formula, one built by analogy with a form of RbInPb, in space group P2_1/m. That structure has a formation energy of −0.348 eV per atom and 33.3 Å³ per atom, and is listed with 6 atoms in its primitive cell. On its own mesh of k-points, that structure's gap is zero in r²SCAN.", "The relaxed crystal is itself among the listed phases, one from Alexandria.", "No lower state came from starting with parallel spins.", "Its electrons could fill whole bands, but these overlap the next by at least 1.25 eV."]}, "run_times": {"relaxation_and_ground_state": ["The learned potential PET-MAD, first guess at the structure, which DFT may not use (6 atoms): 11 s on 4 vCPUs (Intel Xeon).", "r²SCAN single point, 5 runs (6 atoms): from 10 s (192 k-points, light settings) to 28 s (192 k-points, spin-polarised, light settings) on 4 vCPUs (Intel Xeon), summing to 1.7 min.", "r²SCAN relaxation, 2 runs (6 atoms): 20 s (216 k-points, 7 steps) and 36 s (512 k-points, 8 steps) on 16 vCPUs (Intel Xeon).", "r²SCAN single point with band energies (6 atoms, 240 k-points, bands at 320 k-points): 11 s on 16 vCPUs (Intel Xeon).", "r²SCAN single point with density of states (6 atoms, 135 k-points, 1,080-point k-mesh for the density of states): 8 s on 16 vCPUs (Intel Xeon).", "r²SCAN+SOC single point with density of states (6 atoms, 135 k-points, 1,080-point k-mesh for the density of states): 29 s on 16 vCPUs (Intel Xeon).", "Together these used 35 vCPU-minutes."]}}